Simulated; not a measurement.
{"material": "amorphous Ca₀.₇Sc₀.₃O₁.₁₅ on 4H-SiC", "family": "amorphous insulators on GaN and silicon carbide", "design": {"channel": "4H-SiC", "host": "Ca", "guest": "Sc", "share": 0.3, "nitrogen": 0}, "what": "one periodic stack of amorphous Ca₀.₇Sc₀.₃O₁.₁₅ and 4H-SiC(0001), with two interfaces", "formula": "Ca33Sc14C120H24O66Si120", "method": "Quenched from the melt with the learned potential PET-MAD, and partly relaxed in r²SCAN with the channel's inner planes held. The barriers use this stack's line-up, HSE06 edges for the channel, and dielectric-dependent PBE0 edges for the vibrating glass. The channel is two mirrored halves, whose backs are capped with hydrogen and face each other across a gap.", "check_against_measurements": {"summary": "Barriers for holes were compared with 18 photoemission values from three groups, mostly of simple oxides on GaN. A change of insulator within one group's values was 0.63 eV off, against 1.03 eV for predicting no change, but among the metal oxides alone it was hardly better than predicting no change. Barriers for electrons failed the same check (1.6 eV off, no better than no change), and oxynitrides, the interface's own dipole and the other properties are unchecked.", "properties": {"barrier for holes": {"bar": "missed, with an error in a change of 0.63 eV, where 0.5 was allowed and predicting no change gives 1.03", "least_change_taken_as_resolved": "0.65 eV"}}, "failed": {"barrier for electrons": "an error in a change of 1.63 eV, against a bar of 0.50 and 1.60 for predicting no change"}}, "known_limit": "Against 12 measured cases on GaN and SiC, ten of this method's conduction edges were within about 0.8 eV, as often high as low. MgO's was about 3 eV too low, and that of an oxide of Al and Ti 1.5 eV too high. So a change in the barrier for electrons between insulators was no better than predicting none.", "caveats": ["By our own rule, a cell is partly crystallised if its cations' strongest Bragg peak is over half a perfect crystal's. Glassy ones have 0.15 to 0.4 of it, and some lie between.", "The hybrid's gaps of these glasses can miss those of real films by about 2 eV either way. Silica's is 9.9 eV against a measured 8.9 (Afanas'ev and Stesmans, 2000), and MgO's barriers on GaN are 2.3 eV for holes and 0.1 for electrons, against a measured 1.2 and 2.8 (Supardan and colleagues, 2019)."], "quench_ps": 13.8, "partly_crystallised": false, "strongest_bragg_peak_of_the_cations": 0.462, "barriers_ev": {"electrons": 0.117, "holes": 2.007}, "r2scan_gap_at_one_k_point_ev": 1.897, "largest_force_left_ev_angstrom": 0.056, "structure_from_learned_potential": {"lattice_angstrom": [[9.228, 5.328, 0.0], [-9.228, 5.328, 0.0], [0.0, 0.0, 50.234]], "sites_fractional": [["Si", 0.9957, 0.5023, 0.546], ["Si", 0.177, 0.8426, 0.5464], ["Si", 0.9952, 0.9944, 0.547], ["Si", 0.1635, 0.3368, 0.5476], ["Si", 0.3321, 0.6674, 0.5383], ["Si", 0.3313, 0.1746, 0.5477], ["Si", 0.5092, 0.5059, 0.5476], ["Si", 0.6612, 0.834, 0.5453], ["Si", 0.5025, 0.0077, 0.5462], ["Si", 0.6667, 0.3289, 0.5462], ["Si", 0.8359, 0.6702, 0.5462], ["Si", 0.8374, 0.1674, 0.5463], ["C", 0.1653, 0.6689, 0.533], ["C", 0.3378, 0.0098, 0.5335], ["C", 0.1625, 0.1688, 0.5346], ["C", 0.336, 0.5002, 0.5343], ["C", 0.4967, 0.8375, 0.5323], ["C", 0.5014, 0.3359, 0.5341], ["C", 0.6689, 0.6708, 0.5331], ["C", 0.8317, 0.9991, 0.5333], ["C", 0.6702, 0.1663, 0.5329], ["C", 0.8302, 0.5001, 0.5333], ["C", 0.0052, 0.8344, 0.5335], ["C", 0.0006, 0.3372, 0.5335], ["Si", 0.1655, 0.6671, 0.4948], ["Si", 0.3341, 0.0027, 0.4959], ["Si", 0.1654, 0.1667, 0.4964], ["Si", 0.3338, 0.4988, 0.4953], ["Si", 0.5, 0.8349, 0.4946], ["Si", 0.5005, 0.3337, 0.4962], ["Si", 0.6675, 0.6671, 0.4957], ["Si", 0.8334, 0.9999, 0.4958], ["Si", 0.6673, 0.1667, 0.4956], ["Si", 0.8321, 0.4996, 0.4958], ["Si", 0.001, 0.8339, 0.4959], ["Si", 0.9996, 0.3333, 0.4959], ["C", 0.1667, 0.5, 0.483], ["C", 0.3333, 0.8333, 0.483], ["C", 0.1667, 1.0, 0.483], ["C", 0.3333, 0.3333, 0.483], ["C", 0.5, 0.6667, 0.483], ["C", 0.5, 0.1667, 0.483], ["C", 0.6667, 0.5, 0.483], ["C", 0.8333, 0.8333, 0.483], ["C", 0.6667, 1.0, 0.483], ["C", 0.8333, 0.3333, 0.483], ["C", 0.0, 0.6667, 0.483], ["C", 0.0, 0.1667, 0.483], ["Si", 0.1667, 0.5, 0.4453], ["Si", 0.3333, 0.8333, 0.4453], ["Si", 0.1667, 1.0, 0.4453], ["Si", 0.3333, 0.3333, 0.4453], ["Si", 0.5, 0.6667, 0.4453], ["Si", 0.5, 0.1667, 0.4453], ["Si", 0.6667, 0.5, 0.4453], ["Si", 0.8333, 0.8333, 0.4453], ["Si", 0.6667, 1.0, 0.4453], ["Si", 0.8333, 0.3333, 0.4453], ["Si", 0.0, 0.6667, 0.4453], ["Si", 0.0, 0.1667, 0.4453], ["C", 0.1667, 0.6667, 0.4327], ["C", 0.3333, 0.0, 0.4327], ["C", 0.1667, 0.1667, 0.4327], ["C", 0.3333, 0.5, 0.4327], ["C", 0.5, 0.8333, 0.4327], ["C", 0.5, 0.3333, 0.4327], ["C", 0.6667, 0.6667, 0.4327], ["C", 0.8333, 0.0, 0.4327], ["C", 0.6667, 0.1667, 0.4327], ["C", 0.8333, 0.5, 0.4327], ["C", 0.0, 0.8333, 0.4327], ["C", 0.0, 0.3333, 0.4327], ["Si", 0.1667, 0.6667, 0.3952], ["Si", 0.3333, 0.0, 0.3952], ["Si", 0.1667, 0.1667, 0.3952], ["Si", 0.3333, 0.5, 0.3952], ["Si", 0.5, 0.8333, 0.3952], ["Si", 0.5, 0.3333, 0.3952], ["Si", 0.6667, 0.6667, 0.3952], ["Si", 0.8333, 0.0, 0.3952], ["Si", 0.6667, 0.1667, 0.3952], ["Si", 0.8333, 0.5, 0.3952], ["Si", 0.0, 0.8333, 0.3952], ["Si", 0.0, 0.3333, 0.3952], ["C", 1.0, 0.5, 0.3827], ["C", 0.1667, 0.8333, 0.3827], ["C", 0.0, 0.0, 0.3827], ["C", 0.1667, 0.3333, 0.3827], ["C", 0.3333, 0.6667, 0.3827], ["C", 0.3333, 0.1667, 0.3827], ["C", 0.5, 0.5, 0.3827], ["C", 0.6667, 0.8333, 0.3827], ["C", 0.5, 1.0, 0.3827], ["C", 0.6667, 0.3333, 0.3827], ["C", 0.8333, 0.6667, 0.3827], ["C", 0.8333, 0.1667, 0.3827], ["Si", 1.0, 0.5, 0.345], ["Si", 0.1667, 0.8333, 0.345], ["Si", 0.0, 0.0, 0.345], ["Si", 0.1667, 0.3333, 0.345], ["Si", 0.3333, 0.6667, 0.345], ["Si", 0.3333, 0.1667, 0.345], ["Si", 0.5, 0.5, 0.345], ["Si", 0.6667, 0.8333, 0.345], ["Si", 0.5, 1.0, 0.345], ["Si", 0.6667, 0.3333, 0.345], ["Si", 0.8333, 0.6667, 0.345], ["Si", 0.8333, 0.1667, 0.345], ["C", 0.1667, 0.6667, 0.3325], ["C", 0.3333, 0.0, 0.3325], ["C", 0.1667, 0.1667, 0.3325], ["C", 0.3333, 0.5, 0.3325], ["C", 0.5, 0.8333, 0.3325], ["C", 0.5, 0.3333, 0.3325], ["C", 0.6667, 0.6667, 0.3325], ["C", 0.8333, 0.0, 0.3325], ["C", 0.6667, 0.1667, 0.3325], ["C", 0.8333, 0.5, 0.3325], ["C", 0.0, 0.8333, 0.3325], ["C", 0.0, 0.3333, 0.3325], ["H", 0.1667, 0.6667, 0.3112], ["H", 0.3333, 0.0, 0.3112], ["H", 0.1667, 0.1667, 0.3112], ["H", 0.3333, 0.5, 0.3112], ["H", 0.5, 0.8333, 0.3112], ["H", 0.5, 0.3333, 0.3112], ["H", 0.6667, 0.6667, 0.3112], ["H", 0.8333, 0.0, 0.3112], ["H", 0.6667, 0.1667, 0.3112], ["H", 0.8333, 0.5, 0.3112], ["H", 0.0, 0.8333, 0.3112], ["H", 0.0, 0.3333, 0.3112], ["Si", 0.0037, 0.5045, 0.9979], ["Si", 0.1661, 0.8355, 0.9993], ["Si", 0.9913, 0.994, 0.9992], ["Si", 0.1653, 0.3326, 0.0069], ["Si", 0.3352, 0.6694, 0.001], ["Si", 0.3337, 0.1676, 0.999], ["Si", 0.5, 0.4974, 0.9985], ["Si", 0.664, 0.8296, 0.0003], ["Si", 0.4985, 0.9998, 0.9989], ["Si", 0.6663, 0.3327, 0.9986], ["Si", 0.8326, 0.6649, 0.9985], ["Si", 0.8296, 0.1639, 0.9985], ["C", 0.1671, 0.668, 0.0123], ["C", 0.3329, 0.0013, 0.0123], ["C", 0.1628, 0.1633, 0.0118], ["C", 0.3337, 0.4995, 0.0127], ["C", 0.5006, 0.8344, 0.0129], ["C", 0.4996, 0.3332, 0.012], ["C", 0.6652, 0.6636, 0.0122], ["C", 0.8299, 0.9989, 0.0123], ["C", 0.6662, 0.1664, 0.0121], ["C", 0.8349, 0.4997, 0.0113], ["C", 0.9979, 0.8324, 0.0123], ["C", 0.9978, 0.3335, 0.0116], ["Si", 0.1663, 0.6674, 0.0498], ["Si", 0.3338, 0.0004, 0.0497], ["Si", 0.166, 0.165, 0.0504], ["Si", 0.3343, 0.5005, 0.0508], ["Si", 0.5004, 0.8344, 0.0501], ["Si", 0.5007, 0.3334, 0.0496], ["Si", 0.6668, 0.6658, 0.0497], ["Si", 0.8321, 0.9994, 0.0498], ["Si", 0.6662, 0.1663, 0.0495], ["Si", 0.8337, 0.5003, 0.0493], ["Si", 0.9992, 0.8327, 0.0497], ["Si", 0.9986, 0.3335, 0.0503], ["C", 0.1667, 0.5, 0.0625], ["C", 0.3333, 0.8333, 0.0625], ["C", 0.1667, 1.0, 0.0625], ["C", 0.3333, 0.3333, 0.0625], ["C", 0.5, 0.6667, 0.0625], ["C", 0.5, 0.1667, 0.0625], ["C", 0.6667, 0.5, 0.0625], ["C", 0.8333, 0.8333, 0.0625], ["C", 0.6667, 1.0, 0.0625], ["C", 0.8333, 0.3333, 0.0625], ["C", 0.0, 0.6667, 0.0625], ["C", 0.0, 0.1667, 0.0625], ["Si", 0.1667, 0.5, 0.1002], ["Si", 0.3333, 0.8333, 0.1002], ["Si", 0.1667, 1.0, 0.1002], ["Si", 0.3333, 0.3333, 0.1002], ["Si", 0.5, 0.6667, 0.1002], ["Si", 0.5, 0.1667, 0.1002], ["Si", 0.6667, 0.5, 0.1002], ["Si", 0.8333, 0.8333, 0.1002], ["Si", 0.6667, 1.0, 0.1002], ["Si", 0.8333, 0.3333, 0.1002], ["Si", 0.0, 0.6667, 0.1002], ["Si", 0.0, 0.1667, 0.1002], ["C", 0.1667, 0.6667, 0.1128], ["C", 0.3333, 0.0, 0.1128], ["C", 0.1667, 0.1667, 0.1128], ["C", 0.3333, 0.5, 0.1128], ["C", 0.5, 0.8333, 0.1128], ["C", 0.5, 0.3333, 0.1128], ["C", 0.6667, 0.6667, 0.1128], ["C", 0.8333, 0.0, 0.1128], ["C", 0.6667, 0.1667, 0.1128], ["C", 0.8333, 0.5, 0.1128], ["C", 0.0, 0.8333, 0.1128], ["C", 0.0, 0.3333, 0.1128], ["Si", 0.1667, 0.6667, 0.1504], ["Si", 0.3333, 0.0, 0.1504], ["Si", 0.1667, 0.1667, 0.1504], ["Si", 0.3333, 0.5, 0.1504], ["Si", 0.5, 0.8333, 0.1504], ["Si", 0.5, 0.3333, 0.1504], ["Si", 0.6667, 0.6667, 0.1504], ["Si", 0.8333, 0.0, 0.1504], ["Si", 0.6667, 0.1667, 0.1504], ["Si", 0.8333, 0.5, 0.1504], ["Si", 0.0, 0.8333, 0.1504], ["Si", 0.0, 0.3333, 0.1504], ["C", 1.0, 0.5, 0.1628], ["C", 0.1667, 0.8333, 0.1628], ["C", 0.0, 0.0, 0.1628], ["C", 0.1667, 0.3333, 0.1628], ["C", 0.3333, 0.6667, 0.1628], ["C", 0.3333, 0.1667, 0.1628], ["C", 0.5, 0.5, 0.1628], ["C", 0.6667, 0.8333, 0.1628], ["C", 0.5, 1.0, 0.1628], ["C", 0.6667, 0.3333, 0.1628], ["C", 0.8333, 0.6667, 0.1628], ["C", 0.8333, 0.1667, 0.1628], ["Si", 1.0, 0.5, 0.2005], ["Si", 0.1667, 0.8333, 0.2005], ["Si", 0.0, 0.0, 0.2005], ["Si", 0.1667, 0.3333, 0.2005], ["Si", 0.3333, 0.6667, 0.2005], ["Si", 0.3333, 0.1667, 0.2005], ["Si", 0.5, 0.5, 0.2005], ["Si", 0.6667, 0.8333, 0.2005], ["Si", 0.5, 1.0, 0.2005], ["Si", 0.6667, 0.3333, 0.2005], ["Si", 0.8333, 0.6667, 0.2005], ["Si", 0.8333, 0.1667, 0.2005], ["C", 0.1667, 0.6667, 0.213], ["C", 0.3333, 0.0, 0.213], ["C", 0.1667, 0.1667, 0.213], ["C", 0.3333, 0.5, 0.213], ["C", 0.5, 0.8333, 0.213], ["C", 0.5, 0.3333, 0.213], ["C", 0.6667, 0.6667, 0.213], ["C", 0.8333, 0.0, 0.213], ["C", 0.6667, 0.1667, 0.213], ["C", 0.8333, 0.5, 0.213], ["C", 0.0, 0.8333, 0.213], ["C", 0.0, 0.3333, 0.213], ["H", 0.1667, 0.6667, 0.2343], ["H", 0.3333, 0.0, 0.2343], ["H", 0.1667, 0.1667, 0.2343], ["H", 0.3333, 0.5, 0.2343], ["H", 0.5, 0.8333, 0.2343], ["H", 0.5, 0.3333, 0.2343], ["H", 0.6667, 0.6667, 0.2343], ["H", 0.8333, 0.0, 0.2343], ["H", 0.6667, 0.1667, 0.2343], ["H", 0.8333, 0.5, 0.2343], ["H", 0.0, 0.8333, 0.2343], ["H", 0.0, 0.3333, 0.2343], ["O", 0.016, 0.5057, 0.9656], ["Ca", 0.5998, 0.2551, 0.6616], ["Ca", 0.933, 0.9139, 0.6619], ["O", 0.8323, 0.1673, 0.9662], ["Sc", 0.0607, 0.8121, 0.7613], ["O", 0.1469, 0.9828, 0.6345], ["Ca", 0.1578, 0.0011, 0.9412], ["O", 0.7208, 0.8204, 0.6885], ["O", 0.8501, 0.17, 0.579], ["O", 0.0305, 0.4454, 0.6921], ["O", 0.6119, 0.9023, 0.861], ["O", 0.5341, 0.7399, 0.6347], ["O", 0.6585, 0.7772, 0.9166], ["Ca", 0.349, 0.0473, 0.6082], ["Sc", 0.1551, 0.9534, 0.8766], ["O", 0.1894, 0.7883, 0.7901], ["O", 0.667, 0.3048, 0.5785], ["O", 0.9229, 0.8767, 0.7378], ["Ca", 0.4955, 0.0359, 0.8781], ["O", 0.7262, 0.478, 0.6908], ["O", 0.716, 0.2807, 0.7553], ["Ca", 0.6124, 0.5837, 0.66], ["O", 0.0071, 0.1148, 0.6933], ["Ca", 0.662, 0.9944, 0.9399], ["O", 0.4716, 0.8314, 0.6854], ["O", 0.8308, 0.6813, 0.6349], ["O", 0.1387, 0.3463, 0.6345], ["O", 0.8375, 0.674, 0.5784], ["Sc", 0.8285, 0.6841, 0.7143], ["Ca", 0.4404, 0.6895, 0.8781], ["O", 0.5543, 0.0483, 0.6332], ["O", 0.2979, 0.6171, 0.7311], ["Ca", 0.3157, 0.0136, 0.8075], ["O", 0.9799, 0.7798, 0.6882], ["O", 0.4347, 0.1575, 0.6933], ["O", 0.73, 0.1221, 0.6908], ["O", 0.2098, 0.8534, 0.5782], ["Sc", 0.51, 0.7018, 0.711], ["O", 0.3002, 0.9913, 0.9075], ["Ca", 0.9493, 0.5885, 0.6637], ["O", 0.6122, 0.9001, 0.7391], ["O", 0.1651, 0.8373, 0.9672], ["Ca", 0.7287, 0.095, 0.7736], ["O", 0.4137, 0.5186, 0.6875], ["Sc", 0.5386, 0.849, 0.8209], ["O", 0.9741, 0.9017, 0.9114], ["O", 0.8296, 0.0194, 0.6358], ["O", 0.4988, 0.9988, 0.9666], ["O", 0.3477, 0.6703, 0.9691], ["Ca", 0.9319, 0.2396, 0.6616], ["Sc", 0.7037, 0.1695, 0.6033], ["Ca", 0.4864, 0.1649, 0.9397], ["Ca", 0.8233, 0.355, 0.7165], ["Ca", 0.7075, 0.4832, 0.6053], ["O", 0.2555, 0.2923, 0.7388], ["Ca", 0.8133, 0.9028, 0.8804], ["O", 0.2458, 0.8652, 0.733], ["Sc", 0.1512, 0.6672, 0.7137], ["O", 0.3228, 0.1876, 0.58], ["Sc", 0.8146, 0.0118, 0.7132], ["O", 0.8309, 0.6692, 0.9661], ["O", 0.3889, 0.6637, 0.7928], ["O", 0.5115, 0.0118, 0.5789], ["Ca", 0.9368, 0.9013, 0.8112], ["Sc", 0.2089, 0.6403, 0.8113], ["O", 0.9964, 0.5174, 0.5779], ["O", 0.6615, 0.8213, 0.9674], ["Ca", 0.183, 0.359, 0.7018], ["Ca", 0.4868, 0.371, 0.7162], ["Ca", 0.0381, 0.7548, 0.6071], ["Ca", 0.2395, 0.4607, 0.7659], ["Ca", 0.8733, 0.486, 0.7766], ["O", 0.7272, 0.8989, 0.8024], ["O", 0.6181, 0.6102, 0.7315], ["Ca", 0.7626, 0.8117, 0.6057], ["O", 0.9222, 0.1403, 0.7466], ["O", 0.0651, 0.4642, 0.7924], ["Ca", 0.3564, 0.3776, 0.609], ["O", 0.6258, 0.8264, 0.5766], ["O", 0.9756, 0.9829, 0.9669], ["Sc", 0.8304, 0.8148, 0.9425], ["O", 0.9869, 0.9153, 0.854], ["O", 0.3312, 0.72, 0.8439], ["O", 0.1866, 0.7298, 0.6766], ["O", 0.3146, 0.0322, 0.8518], ["Ca", 0.3016, 0.6275, 0.6584], ["O", 0.1882, 0.6404, 0.6204], ["O", 0.4882, 0.5002, 0.9664], ["Ca", 0.7083, 0.7602, 0.7663], ["Ca", 0.833, 0.3399, 0.9409], ["Sc", 0.4829, 0.6484, 0.9436], ["Ca", 0.2213, 0.9534, 0.6786], ["Ca", 0.0473, 0.1304, 0.6097], ["O", 0.958, 0.6112, 0.736], ["Ca", 0.4253, 0.7888, 0.5996], ["O", 0.975, 0.9708, 0.5788], ["O", 0.521, 0.5122, 0.5797], ["O", 0.3402, 0.6331, 0.9164], ["Sc", 0.0616, 0.4406, 0.6081], ["Sc", 0.0793, 0.0965, 0.7459], ["O", 0.3241, 0.1699, 0.9672], ["Ca", 0.2011, 0.6908, 0.9416], ["O", 0.1244, 0.0164, 0.7794], ["O", 0.6637, 0.3293, 0.9665], ["O", 0.5085, 0.9849, 0.7988], ["O", 0.655, 0.1587, 0.913], ["Ca", 0.3865, 0.8195, 0.7624], ["O", 0.5265, 0.3744, 0.635], ["O", 0.1633, 0.3521, 0.5803], ["Ca", 0.5024, 0.0142, 0.7129], ["O", 0.8453, 0.3462, 0.6284], ["O", 0.8791, 0.7058, 0.7848], ["Sc", 0.6236, 0.924, 0.6571]]}, "structure_after_r2scan": {"lattice_angstrom": [[9.228, 5.328, 0.0], [-9.228, 5.328, 0.0], [0.0, 0.0, 50.234]], "sites_fractional": [["Si", 0.9958, 0.4987, 0.5463], ["Si", 0.175, 0.8402, 0.5463], ["Si", 0.9949, 0.9937, 0.547], ["Si", 0.1643, 0.3333, 0.547], ["Si", 0.3317, 0.6649, 0.5376], ["Si", 0.3303, 0.1708, 0.5477], ["Si", 0.5102, 0.5041, 0.5473], ["Si", 0.6639, 0.8328, 0.5455], ["Si", 0.5016, 0.0042, 0.546], ["Si", 0.6663, 0.3259, 0.5458], ["Si", 0.8373, 0.6681, 0.5461], ["Si", 0.8379, 0.166, 0.5459], ["C", 0.1649, 0.6666, 0.5332], ["C", 0.337, 0.0068, 0.5336], ["C", 0.163, 0.1661, 0.5344], ["C", 0.3365, 0.4987, 0.5342], ["C", 0.4975, 0.8346, 0.5326], ["C", 0.5007, 0.3332, 0.5342], ["C", 0.6702, 0.6694, 0.5332], ["C", 0.8321, 0.9982, 0.5331], ["C", 0.6697, 0.1639, 0.5327], ["C", 0.8309, 0.4978, 0.5334], ["C", 0.0046, 0.8333, 0.5334], ["C", 0.0015, 0.3355, 0.5334], ["Si", 0.1653, 0.6667, 0.4948], ["Si", 0.334, 0.0024, 0.496], ["Si", 0.1653, 0.1659, 0.4964], ["Si", 0.334, 0.4988, 0.4951], ["Si", 0.5001, 0.8345, 0.4945], ["Si", 0.5004, 0.3332, 0.4963], ["Si", 0.668, 0.667, 0.4958], ["Si", 0.8335, 0.9996, 0.4958], ["Si", 0.6671, 0.1662, 0.4955], ["Si", 0.8323, 0.499, 0.4959], ["Si", 0.001, 0.8338, 0.496], ["Si", 0.9996, 0.3329, 0.4958], ["C", 0.1667, 0.5, 0.483], ["C", 0.3333, 0.8333, 0.483], ["C", 0.1667, 1.0, 0.483], ["C", 0.3333, 0.3333, 0.483], ["C", 0.5, 0.6667, 0.483], ["C", 0.5, 0.1667, 0.483], ["C", 0.6667, 0.5, 0.483], ["C", 0.8333, 0.8333, 0.483], ["C", 0.6667, 1.0, 0.483], ["C", 0.8333, 0.3333, 0.483], ["C", 0.0, 0.6667, 0.483], ["C", 0.0, 0.1667, 0.483], ["Si", 0.1667, 0.5, 0.4453], ["Si", 0.3333, 0.8333, 0.4453], ["Si", 0.1667, 1.0, 0.4453], ["Si", 0.3333, 0.3333, 0.4453], ["Si", 0.5, 0.6667, 0.4453], ["Si", 0.5, 0.1667, 0.4453], ["Si", 0.6667, 0.5, 0.4453], ["Si", 0.8333, 0.8333, 0.4453], ["Si", 0.6667, 1.0, 0.4453], ["Si", 0.8333, 0.3333, 0.4453], ["Si", 0.0, 0.6667, 0.4453], ["Si", 0.0, 0.1667, 0.4453], ["C", 0.1667, 0.6667, 0.4327], ["C", 0.3333, 0.0, 0.4327], ["C", 0.1667, 0.1667, 0.4327], ["C", 0.3333, 0.5, 0.4327], ["C", 0.5, 0.8333, 0.4327], ["C", 0.5, 0.3333, 0.4327], ["C", 0.6667, 0.6667, 0.4327], ["C", 0.8333, 0.0, 0.4327], ["C", 0.6667, 0.1667, 0.4327], ["C", 0.8333, 0.5, 0.4327], ["C", 0.0, 0.8333, 0.4327], ["C", 0.0, 0.3333, 0.4327], ["Si", 0.1667, 0.6667, 0.3952], ["Si", 0.3333, 0.0, 0.3952], ["Si", 0.1667, 0.1667, 0.3952], ["Si", 0.3333, 0.5, 0.3952], ["Si", 0.5, 0.8333, 0.3952], ["Si", 0.5, 0.3333, 0.3952], ["Si", 0.6667, 0.6667, 0.3952], ["Si", 0.8333, 0.0, 0.3952], ["Si", 0.6667, 0.1667, 0.3952], ["Si", 0.8333, 0.5, 0.3952], ["Si", 0.0, 0.8333, 0.3952], ["Si", 0.0, 0.3333, 0.3952], ["C", 1.0, 0.5, 0.3827], ["C", 0.1667, 0.8333, 0.3827], ["C", 0.0, 0.0, 0.3827], ["C", 0.1667, 0.3333, 0.3827], ["C", 0.3333, 0.6667, 0.3827], ["C", 0.3333, 0.1667, 0.3827], ["C", 0.5, 0.5, 0.3827], ["C", 0.6667, 0.8333, 0.3827], ["C", 0.5, 1.0, 0.3827], ["C", 0.6667, 0.3333, 0.3827], ["C", 0.8333, 0.6667, 0.3827], ["C", 0.8333, 0.1667, 0.3827], ["Si", 1.0, 0.5, 0.345], ["Si", 0.1667, 0.8333, 0.345], ["Si", 0.0, 0.0, 0.345], ["Si", 0.1667, 0.3333, 0.345], ["Si", 0.3333, 0.6667, 0.345], ["Si", 0.3333, 0.1667, 0.345], ["Si", 0.5, 0.5, 0.345], ["Si", 0.6667, 0.8333, 0.345], ["Si", 0.5, 1.0, 0.345], ["Si", 0.6667, 0.3333, 0.345], ["Si", 0.8333, 0.6667, 0.345], ["Si", 0.8333, 0.1667, 0.345], ["C", 0.1667, 0.6667, 0.3325], ["C", 0.3333, 0.0, 0.3325], ["C", 0.1667, 0.1667, 0.3325], ["C", 0.3333, 0.5, 0.3325], ["C", 0.5, 0.8333, 0.3325], ["C", 0.5, 0.3333, 0.3325], ["C", 0.6667, 0.6667, 0.3325], ["C", 0.8333, 0.0, 0.3325], ["C", 0.6667, 0.1667, 0.3325], ["C", 0.8333, 0.5, 0.3325], ["C", 0.0, 0.8333, 0.3325], ["C", 0.0, 0.3333, 0.3325], ["H", 0.1667, 0.6667, 0.3112], ["H", 0.3333, 0.0, 0.3112], ["H", 0.1667, 0.1667, 0.3112], ["H", 0.3333, 0.5, 0.3112], ["H", 0.5, 0.8333, 0.3112], ["H", 0.5, 0.3333, 0.3112], ["H", 0.6667, 0.6667, 0.3112], ["H", 0.8333, 0.0, 0.3112], ["H", 0.6667, 0.1667, 0.3112], ["H", 0.8333, 0.5, 0.3112], ["H", 0.0, 0.8333, 0.3112], ["H", 0.0, 0.3333, 0.3112], ["Si", 0.003, 0.5028, 0.9985], ["Si", 0.1663, 0.8355, 0.999], ["Si", 0.9914, 0.9938, 0.999], ["Si", 0.1652, 0.3323, 0.0068], ["Si", 0.3347, 0.6687, 0.0015], ["Si", 0.3335, 0.1674, 0.9991], ["Si", 0.4992, 0.4968, 0.9986], ["Si", 0.664, 0.8293, 0.0004], ["Si", 0.4983, 0.9998, 0.9989], ["Si", 0.6662, 0.3325, 0.9988], ["Si", 0.8323, 0.664, 0.9986], ["Si", 0.83, 0.1637, 0.9988], ["C", 0.1668, 0.6679, 0.0122], ["C", 0.3327, 0.0008, 0.0121], ["C", 0.1625, 0.1629, 0.0117], ["C", 0.3334, 0.499, 0.0128], ["C", 0.5007, 0.8345, 0.0128], ["C", 0.4995, 0.3329, 0.0119], ["C", 0.6651, 0.6633, 0.0121], ["C", 0.8301, 0.9984, 0.0122], ["C", 0.666, 0.1661, 0.012], ["C", 0.8345, 0.4992, 0.0114], ["C", 0.9981, 0.832, 0.012], ["C", 0.9978, 0.3326, 0.0118], ["Si", 0.1662, 0.6675, 0.0498], ["Si", 0.3338, 0.0003, 0.0496], ["Si", 0.1658, 0.165, 0.0504], ["Si", 0.3341, 0.5002, 0.0508], ["Si", 0.5005, 0.8345, 0.0501], ["Si", 0.5007, 0.3333, 0.0495], ["Si", 0.6667, 0.6656, 0.0497], ["Si", 0.8321, 0.9991, 0.0498], ["Si", 0.666, 0.1661, 0.0495], ["Si", 0.8336, 0.5003, 0.0493], ["Si", 0.9992, 0.8327, 0.0495], ["Si", 0.9987, 0.3332, 0.0504], ["C", 0.1667, 0.5, 0.0625], ["C", 0.3333, 0.8333, 0.0625], ["C", 0.1667, 1.0, 0.0625], ["C", 0.3333, 0.3333, 0.0625], ["C", 0.5, 0.6667, 0.0625], ["C", 0.5, 0.1667, 0.0625], ["C", 0.6667, 0.5, 0.0625], ["C", 0.8333, 0.8333, 0.0625], ["C", 0.6667, 1.0, 0.0625], ["C", 0.8333, 0.3333, 0.0625], ["C", 0.0, 0.6667, 0.0625], ["C", 0.0, 0.1667, 0.0625], ["Si", 0.1667, 0.5, 0.1002], ["Si", 0.3333, 0.8333, 0.1002], ["Si", 0.1667, 1.0, 0.1002], ["Si", 0.3333, 0.3333, 0.1002], ["Si", 0.5, 0.6667, 0.1002], ["Si", 0.5, 0.1667, 0.1002], ["Si", 0.6667, 0.5, 0.1002], ["Si", 0.8333, 0.8333, 0.1002], ["Si", 0.6667, 1.0, 0.1002], ["Si", 0.8333, 0.3333, 0.1002], ["Si", 0.0, 0.6667, 0.1002], ["Si", 0.0, 0.1667, 0.1002], ["C", 0.1667, 0.6667, 0.1128], ["C", 0.3333, 0.0, 0.1128], ["C", 0.1667, 0.1667, 0.1128], ["C", 0.3333, 0.5, 0.1128], ["C", 0.5, 0.8333, 0.1128], ["C", 0.5, 0.3333, 0.1128], ["C", 0.6667, 0.6667, 0.1128], ["C", 0.8333, 0.0, 0.1128], ["C", 0.6667, 0.1667, 0.1128], ["C", 0.8333, 0.5, 0.1128], ["C", 0.0, 0.8333, 0.1128], ["C", 0.0, 0.3333, 0.1128], ["Si", 0.1667, 0.6667, 0.1504], ["Si", 0.3333, 0.0, 0.1504], ["Si", 0.1667, 0.1667, 0.1504], ["Si", 0.3333, 0.5, 0.1504], ["Si", 0.5, 0.8333, 0.1504], ["Si", 0.5, 0.3333, 0.1504], ["Si", 0.6667, 0.6667, 0.1504], ["Si", 0.8333, 0.0, 0.1504], ["Si", 0.6667, 0.1667, 0.1504], ["Si", 0.8333, 0.5, 0.1504], ["Si", 0.0, 0.8333, 0.1504], ["Si", 0.0, 0.3333, 0.1504], ["C", 1.0, 0.5, 0.1628], ["C", 0.1667, 0.8333, 0.1628], ["C", 0.0, 0.0, 0.1628], ["C", 0.1667, 0.3333, 0.1628], ["C", 0.3333, 0.6667, 0.1628], ["C", 0.3333, 0.1667, 0.1628], ["C", 0.5, 0.5, 0.1628], ["C", 0.6667, 0.8333, 0.1628], ["C", 0.5, 1.0, 0.1628], ["C", 0.6667, 0.3333, 0.1628], ["C", 0.8333, 0.6667, 0.1628], ["C", 0.8333, 0.1667, 0.1628], ["Si", 1.0, 0.5, 0.2005], ["Si", 0.1667, 0.8333, 0.2005], ["Si", 0.0, 0.0, 0.2005], ["Si", 0.1667, 0.3333, 0.2005], ["Si", 0.3333, 0.6667, 0.2005], ["Si", 0.3333, 0.1667, 0.2005], ["Si", 0.5, 0.5, 0.2005], ["Si", 0.6667, 0.8333, 0.2005], ["Si", 0.5, 1.0, 0.2005], ["Si", 0.6667, 0.3333, 0.2005], ["Si", 0.8333, 0.6667, 0.2005], ["Si", 0.8333, 0.1667, 0.2005], ["C", 0.1667, 0.6667, 0.213], ["C", 0.3333, 0.0, 0.213], ["C", 0.1667, 0.1667, 0.213], ["C", 0.3333, 0.5, 0.213], ["C", 0.5, 0.8333, 0.213], ["C", 0.5, 0.3333, 0.213], ["C", 0.6667, 0.6667, 0.213], ["C", 0.8333, 0.0, 0.213], ["C", 0.6667, 0.1667, 0.213], ["C", 0.8333, 0.5, 0.213], ["C", 0.0, 0.8333, 0.213], ["C", 0.0, 0.3333, 0.213], ["H", 0.1667, 0.6667, 0.2343], ["H", 0.3333, 0.0, 0.2343], ["H", 0.1667, 0.1667, 0.2343], ["H", 0.3333, 0.5, 0.2343], ["H", 0.5, 0.8333, 0.2343], ["H", 0.5, 0.3333, 0.2343], ["H", 0.6667, 0.6667, 0.2343], ["H", 0.8333, 0.0, 0.2343], ["H", 0.6667, 0.1667, 0.2343], ["H", 0.8333, 0.5, 0.2343], ["H", 0.0, 0.8333, 0.2343], ["H", 0.0, 0.3333, 0.2343], ["O", 0.0148, 0.5013, 0.9661], ["Ca", 0.5976, 0.2282, 0.6606], ["Ca", 0.935, 0.8723, 0.6632], ["O", 0.8332, 0.1673, 0.9664], ["Sc", 0.0561, 0.7718, 0.7615], ["O", 0.1482, 0.9538, 0.6353], ["Ca", 0.1592, 0.0041, 0.941], ["O", 0.7248, 0.7712, 0.6904], ["O", 0.8511, 0.1718, 0.5786], ["O", 0.0233, 0.4058, 0.6923], ["O", 0.6148, 0.9021, 0.8609], ["O", 0.5453, 0.7143, 0.6343], ["O", 0.6604, 0.7759, 0.9161], ["Ca", 0.3466, 0.0324, 0.6074], ["Sc", 0.1604, 0.9573, 0.8761], ["O", 0.19, 0.7411, 0.7894], ["O", 0.6654, 0.2991, 0.5781], ["O", 0.9132, 0.8303, 0.7387], ["Ca", 0.5027, 0.0366, 0.8784], ["O", 0.7218, 0.4388, 0.6904], ["O", 0.7292, 0.2492, 0.7572], ["Ca", 0.6147, 0.556, 0.6598], ["O", 0.0191, 0.0661, 0.6977], ["Ca", 0.6632, 0.9954, 0.9408], ["O", 0.4785, 0.7945, 0.6846], ["O", 0.8349, 0.6545, 0.6354], ["O", 0.1383, 0.3204, 0.6346], ["O", 0.8428, 0.6688, 0.5784], ["Sc", 0.8222, 0.6459, 0.7146], ["Ca", 0.4591, 0.6874, 0.8801], ["O", 0.5627, 0.0191, 0.6324], ["O", 0.2939, 0.5773, 0.7295], ["Ca", 0.312, 0.9691, 0.8058], ["O", 0.9825, 0.7366, 0.6896], ["O", 0.4394, 0.1203, 0.6928], ["O", 0.7343, 0.0777, 0.6902], ["O", 0.2026, 0.848, 0.5782], ["Sc", 0.5082, 0.6606, 0.7111], ["O", 0.3115, 0.0343, 0.9058], ["Ca", 0.943, 0.5486, 0.6636], ["O", 0.612, 0.8617, 0.7385], ["O", 0.1666, 0.8381, 0.9667], ["Ca", 0.7313, 0.056, 0.7735], ["O", 0.4142, 0.4812, 0.6867], ["Sc", 0.5458, 0.8229, 0.8214], ["O", 0.9751, 0.8877, 0.911], ["O", 0.8428, 0.9889, 0.6382], ["O", 0.4987, 0.9997, 0.9664], ["O", 0.347, 0.6683, 0.9694], ["Ca", 0.9293, 0.2112, 0.6607], ["Sc", 0.7008, 0.1613, 0.6019], ["Ca", 0.4888, 0.1705, 0.9401], ["Ca", 0.8201, 0.3188, 0.7173], ["Ca", 0.7023, 0.4748, 0.6041], ["O", 0.2581, 0.255, 0.7372], ["Ca", 0.8217, 0.9112, 0.8804], ["O", 0.2453, 0.8282, 0.7313], ["Sc", 0.1443, 0.6287, 0.7128], ["O", 0.32, 0.1783, 0.5804], ["Sc", 0.8126, 0.9656, 0.7142], ["O", 0.8302, 0.6659, 0.966], ["O", 0.3992, 0.6257, 0.7893], ["O", 0.5097, 0.0048, 0.5787], ["Ca", 0.9464, 0.8836, 0.8107], ["Sc", 0.2255, 0.5981, 0.8098], ["O", 0.9953, 0.507, 0.5785], ["O", 0.6617, 0.8205, 0.9673], ["Ca", 0.1833, 0.3248, 0.701], ["Ca", 0.4826, 0.3323, 0.7154], ["Ca", 0.0414, 0.7155, 0.6068], ["Ca", 0.2482, 0.4212, 0.7645], ["Ca", 0.8872, 0.452, 0.7779], ["O", 0.7309, 0.865, 0.8029], ["O", 0.6096, 0.5655, 0.7326], ["Ca", 0.7718, 0.8008, 0.6052], ["O", 0.9213, 0.0964, 0.7469], ["O", 0.0774, 0.4218, 0.7923], ["Ca", 0.3592, 0.3722, 0.6081], ["O", 0.6355, 0.8277, 0.577], ["O", 0.9755, 0.9819, 0.9664], ["Sc", 0.8312, 0.811, 0.9427], ["O", 1.0, 0.9413, 0.8538], ["O", 0.3554, 0.6673, 0.8417], ["O", 0.1873, 0.6916, 0.6753], ["O", 0.306, 0.9794, 0.8506], ["Ca", 0.3078, 0.5976, 0.6573], ["O", 0.2042, 0.6138, 0.6178], ["O", 0.487, 0.4994, 0.9663], ["Ca", 0.7004, 0.7122, 0.7681], ["Ca", 0.8343, 0.3393, 0.9417], ["Sc", 0.4845, 0.6511, 0.9445], ["Ca", 0.2215, 0.9154, 0.68], ["Ca", 0.0677, 0.1, 0.6134], ["O", 0.9549, 0.5705, 0.7368], ["Ca", 0.4424, 0.7851, 0.6015], ["O", 0.9735, 0.972, 0.5788], ["O", 0.5233, 0.51, 0.5795], ["O", 0.3451, 0.645, 0.9169], ["Sc", 0.0627, 0.413, 0.6065], ["Sc", 0.0801, 0.0568, 0.7424], ["O", 0.324, 0.1694, 0.9672], ["Ca", 0.1957, 0.6818, 0.943], ["O", 0.1296, 0.9773, 0.7776], ["O", 0.6657, 0.3301, 0.9666], ["O", 0.5073, 0.947, 0.7977], ["O", 0.6582, 0.1583, 0.9131], ["Ca", 0.3852, 0.7801, 0.7611], ["O", 0.5231, 0.3464, 0.6335], ["O", 0.169, 0.3467, 0.5796], ["Ca", 0.504, 0.9728, 0.7115], ["O", 0.8467, 0.3237, 0.6291], ["O", 0.8821, 0.6719, 0.7867], ["Sc", 0.6322, 0.8999, 0.6568]]}, "definitions": "The barrier for holes is the channel's valence edge less the insulator's, and that for electrons is the insulator's conduction edge less the channel's. By our own rule, the glass's valence edge passes over one filled level for every 20 anions, which in oxides usually puts it 0.2 to 0.7 eV under the highest, and with nitrogen can put it further. Its conduction edge passes over up to as many empty levels that are spread over fewer than ten atoms.", "run_times": ["r²SCAN and HSE06 on the channel's crystal (8 atoms): 8 s on 16 vCPUs (Intel Xeon).", "melt, quench and vibrations of the glass with PET-MAD, 6 runs (114 atoms): 2,068 to 5,602 s each on 4 vCPUs (AMD EPYC).", "r²SCAN relaxation of the glass in the DFT code, 6 runs (114 atoms): 132 to 602 s each on 16 vCPUs (AMD EPYC, Intel Xeon).", "levels of the glass in the DFT code, once with HSE06 and twice with dielectric-dependent PBE0, 6 runs (114 atoms): 355 to 1,069 s each on 16 vCPUs (AMD EPYC, Intel Xeon).", "melt and quench of the insulator on the channel with PET-MAD, 10 runs (281 atoms): 759 to 2,661 s each on 16 vCPUs (AMD EPYC, Intel Xeon).", "r²SCAN relaxation of the stack in the DFT code, 10 runs (377 atoms): 207 to 1,723 s each on 16 vCPUs (AMD EPYC, Intel Xeon)."]}